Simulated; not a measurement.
{"material": "amorphous Zr₆₇Ta₃₃ oxide", "nominal_atomic_percent": {"O": 68.4, "Ta": 10.43, "Zr": 21.17}, "how_its_cells_were_made": "The learned potential PET-MAD-S 1.6 cooled 6 melts of about 99 atoms (starting temperature 4300 to 4500 K) at 95 to 98 K/ps, with its pressure corrected to DFT's, to 45% of their starting temperature, and then to 300 K in a few ps. VASP, in r²SCAN+rVV10 without spin, then relaxed each glass's atoms and volume at 0 K. Springs kept the hot anions from pairing. So fast a quench leaves more disorder than a real glass has, and the composition may really crystallise or unmix.", "cell": "Number 6 of 6. One cell's values scatter about the glass's.", "atoms_in_the_cell": {"O": 69, "Ta": 10, "Zr": 22}, "structure": {"method": "A learned potential's quench, last relaxed in r²SCAN+rVV10 by our DFT code.", "cubic_cell_side_angstrom": 10.913, "positions_angstrom": {"O": [[2.36, 5.64, 4.11], [9.14, 8.98, 9.43], [3.4, 3.35, 0.49], [7.25, 3.67, 2.04], [1.44, 3.72, 5.81], [5.24, 5.39, 8.21], [8.2, 3.92, 8.52], [7.84, 0.03, 3.33], [5.7, 9.29, 3.87], [4.34, 4.07, 3.13], [7.19, 7.76, 10.62], [0.41, 10.39, 9.82], [10.4, 9.76, 6.89], [2.2, 10.15, 5.1], [1.25, 1.54, 0.35], [10.69, 4.87, 3.6], [1.74, 8.91, 7.74], [5.19, 8.11, 8.96], [6.66, 9.16, 6.87], [0.45, 1.23, 5.02], [1.76, 5.57, 1.37], [4.28, 3.97, 5.7], [4.84, 8.04, 1.28], [10.37, 8.46, 3.44], [2.88, 8.77, 10.12], [10.63, 4.62, 7.88], [7.88, 0.7, 5.97], [7.57, 7.19, 8.02], [9.59, 9.54, 0.98], [10.22, 7.27, 7.56], [2.87, 0.22, 7.92], [5.29, 10.58, 8.88], [4.06, 8.56, 6.85], [1.7, 2.86, 3.04], [8.0, 5.78, 0.95], [4.73, 6.62, 5.36], [10.22, 3.86, 0.7], [3.18, 3.07, 8.41], [5.65, 2.64, 10.31], [2.8, 5.51, 9.57], [3.04, 7.94, 3.62], [9.2, 2.75, 3.33], [5.84, 1.5, 1.78], [3.37, 0.36, 10.55], [0.75, 1.65, 7.77], [6.37, 2.76, 4.44], [3.38, 1.88, 4.75], [0.76, 10.84, 2.33], [9.37, 5.76, 9.75], [8.31, 8.95, 4.73], [9.15, 3.12, 6.24], [3.37, 10.57, 2.27], [7.73, 8.05, 2.14], [5.32, 5.3, 0.34], [0.88, 7.44, 5.04], [8.05, 0.18, 8.6], [9.23, 6.22, 5.48], [6.21, 6.08, 2.93], [0.99, 3.59, 9.75], [7.05, 10.45, 10.8], [1.64, 8.27, 1.47], [8.64, 1.33, 1.05], [6.92, 5.44, 6.17], [0.39, 7.48, 10.04], [2.42, 6.09, 7.01], [10.21, 6.55, 1.71], [5.23, 0.26, 5.52], [6.07, 2.36, 7.34], [9.49, 2.03, 9.47]], "Ta": [[4.27, 8.99, 2.79], [8.85, 9.32, 2.73], [7.71, 1.8, 2.52], [6.35, 6.73, 1.14], [3.72, 9.43, 8.53], [6.9, 10.18, 5.35], [2.79, 3.86, 4.39], [5.18, 2.12, 5.7], [9.91, 3.93, 9.59], [10.91, 8.71, 8.55]], "Zr": [[4.48, 4.24, 9.49], [5.78, 5.09, 4.62], [9.16, 0.14, 10.33], [2.78, 7.47, 5.68], [8.07, 2.0, 7.62], [1.96, 0.64, 3.72], [2.16, 6.95, 10.82], [9.95, 8.01, 5.55], [1.73, 4.48, 7.8], [5.39, 0.71, 10.68], [7.0, 9.18, 9.02], [5.25, 3.49, 1.48], [8.7, 5.66, 7.36], [9.21, 7.34, 0.1], [1.17, 0.02, 6.66], [1.99, 1.6, 9.3], [10.52, 3.13, 4.9], [9.23, 4.71, 2.21], [1.47, 3.47, 1.02], [5.7, 7.0, 7.2], [1.7, 10.3, 0.7], [0.95, 6.86, 2.97]]}}, "density": {"method": "The volume that VASP's r²SCAN+rVV10 gave after the learned potential's quench.", "known_error": "It was 4% from the measured density (root mean square) in 45 oxide glasses and dense films.", "g_per_cm3": 6.29}, "thermal_conductivity": {"method": "Calculated by the harmonic theory of Allen and Feldman, in r²SCAN+rVV10 without spin, by our plane-wave PAW DFT code. That relaxed the cell's atoms again at its volume, to 0.003 eV/Å, and found its force constants by perturbation theory, at 500 eV and Γ. They were interpolated to 4×4×4 wavevectors, with the long-ranged forces of the Born charges. A mode's diffusivity sums its couplings to the others by the heat flux, and we gave that sum's delta function a Gaussian's standard deviation of 1.1 meV, which is four spacings of the lower half of the modes. The modes have Bose–Einstein statistics, and the structure is frozen at every temperature. Anharmonicity, the long free paths of sound waves, any electrons' heat and a film's interfaces are left out.", "known_error": "It usually reads low, and it failed its check on films. For about 55 bulk oxide glasses at room temperature, it gave a median 0.8 of the measured value, and 0.65 to 1.1 for eight in ten. About a quarter of those were measured as diffusivities, which we multiplied by our own heat capacities. For 19 oxide and nitride films the median was 0.8 too, but that range was 0.5 to 1.6, and it predicted the changes between one laboratory's films no better than assuming none. In–Zn and In–Ga–Zn oxides read 0.45 to 0.75, and no oxide of Hf or Zr could be checked. Other temperatures are nearly unchecked, and the cold values can be much lower still, as Si₃N₄'s was at 100 K.", "at_300_k_w_per_m_k": 0.932, "along_x_y_and_z_at_300_k_w_per_m_k": [0.871, 0.985, 0.94], "by_temperature_w_per_m_k": {"100 K": 0.46, "150 K": 0.644, "200 K": 0.774, "250 K": 0.866, "300 K": 0.932, "400 K": 1.01, "500 K": 1.06, "600 K": 1.09}}, "dielectric_response": {"method": "Perturbation theory in r²SCAN+rVV10 by our DFT code, on a shifted 2×2×2 mesh, with the ions' part from the harmonic modes at Γ. One soft mode can dominate that part in a cell.", "known_error": "These weren't themselves checked against measurements. In 356 oxide cells both constants were a median 2% above those of a method in VASP, whose static constant erred by about 25% against measured oxides. That one was 1.6 to 1.8 times too high for five of nine films with much La or Zr, and only 0.4 to 0.6 of the four highest measured constants, those of Nb₂O₅, SrTa₂O₆, LaLuO₃ and a bismuth borate.", "electronic_dielectric_constant": 4.57, "static_dielectric_constant": 23.8, "mean_born_charges_e": {"O": -2.54, "Ta": 5.96, "Zr": 5.27}}, "run_times": ["r²SCAN+rVV10 relaxation, perturbation theory with a field and Allen–Feldman sums in our DFT code (101 atoms): 637 s on 16 vCPUs (AMD EPYC)."]}